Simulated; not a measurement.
{"formula": "Li3TiF6", "space_group": "C2/c", "property": "surface energy and band edges", "of": {"face": "(1 1 0)", "terminations": ["Li, with 4 F at 0.26 Å beneath it as cut", "Li, with F at 0.24 Å beneath it as cut"]}, "method": {"name": "r²SCAN+U (U = 1.4 eV on Ti) on a slab", "program": "dft"}, "notes": ["The cut breaks 14.3 Li–F (1.84 to 2.27 Å) and 4.8 Ti–F (1.96 to 2.02 Å) bonds per nm², for the two new faces together.", "The slab's two sides differ, so its energy and stress are their means, and any pair of numbers is in the order of the terminations.", "In the slab, the orbitals that have a U started from the crystal's own filling. The free atoms were slightly shaken. The outer ions' other fillings weren't searched, and one may lie lower.", "The slab is bare and stoichiometric. A learned potential (PET-OMat) chose its cut and starting positions, from which r²SCAN+U relaxed it, with its middle held.", "The remaining notes are on the crystal's structure and ground state.", "In our tests on five chlorides and bromides, the gap in r²SCAN with a U was up to 1.5 eV too narrow. We have tested no fluoride, whose gap may be several eV too narrow.", "r²SCAN+U can choose the wrong magnetic order, or give one to a crystal that really has none.", "A U can give moments to a compound with one d electron that really has none, as it does the metal SrVO₃, and VO₂, whose ions really pair."], "caution": "Some of these results are doubtful; see the notes after them.", "values": {"mean_surface_energy_J_per_m2": null, "ionisation_energy_eV": null, "electron_affinity_eV": null}, "structure": {"cell": {"a": 14.284, "b": 8.779, "c": 10.047, "beta": 97.86}, "sites": [["Li", "4e", 0, 0.1929, 0.25], ["Li", "8f", 0.0154, 0.3477, 0.5159], ["Li", "8f", 0.1414, 0.1555, 0.7815], ["Li", "8f", 0.1701, 0.3031, 0.0454], ["Li", "8f", 0.203, 0.1432, 0.428], ["Ti", "4a", 0, 0, 0], ["Ti", "8f", 0.1596, 0.4978, 0.2882], ["F", "8f", 0.0748, 0.1694, 0.4289], ["F", "8f", 0.075, 0.0005, 0.1729], ["F", "8f", 0.0772, 0.1713, 0.9385], ["F", "8f", 0.0801, 0.4897, 0.9366], ["F", "8f", 0.0857, 0.3346, 0.181], ["F", "8f", 0.0959, 0.3403, 0.6846], ["F", "8f", 0.2316, 0.3299, 0.8839], ["F", "8f", 0.2393, 0.3446, 0.3901], ["F", "8f", 0.2497, 0.0249, 0.8501]], "relaxed_in": "r²SCAN+U (U = 1.4 eV on Ti)", "starting_structure": "a calculated one from the Materials Project", "slab": {"atoms": 120, "thickness_A": 14.9, "surface_cell": {"a": 8.38, "b": 10.05, "gamma": 96.7}}}, "ground_state": {"method": "r²SCAN+U", "program": "dft", "energy_above_hull_meV_per_atom": 2, "magnetic_order": "ferromagnetic", "kind_of_order_is_decided_in_this_method": false}, "notes_on_the_results": {"notes": ["The slab, or the cell that it's set against, may not have kept the crystal's state of spins and orbitals. So its figures are unreliable, and none is given as a value.", "The remaining notes are on the crystal's structure and ground state.", "The magnetic order is undecided, since the lowest states are too close to rank with confidence."], "on_the_method": {"known_error": "None applies, since it gives no value."}}, "run_times": {"this_property": ["The learned potential PET-OMat, first guess at the structure, which DFT may not use (60 atoms): 10 s on 4 vCPUs (AMD EPYC).", "The learned potential PET-OMat, screening and relaxations of candidate slabs, 8 runs: from 6 s (at most 96 atoms) to 12 min (at most 200 atoms, 13 faces) on 16 vCPUs, summing to 23 min.", "r²SCAN+U relaxation in a fixed cell, 8 runs (spin-polarised): from 97 s (60 atoms, 24 k-points, 6 steps) to 14 min (180 atoms, 4 k-points, cell with vacuum, 8 steps) on 16 vCPUs (Intel Xeon), summing to 62 min.", "r²SCAN+U relaxation in a fixed cell, 2 runs (300 atoms, 4 k-points, spin-polarised, cell with vacuum): 14 min (6 steps) and 15 min (7 steps) on 32 vCPUs (Intel Xeon).", "r²SCAN+U single point, 19 runs (spin-polarised): from 19 s (60 atoms, 3×3×3 k-mesh) to 26 min (180 atoms, 6 k-points, cell with vacuum) on 16 vCPUs, summing to 1.7 h.", "r²SCAN+U single point, 2 runs (180 atoms, spin-polarised, cell with vacuum): 44 min (49 k-points) and 49 min (42 k-points) on 32 vCPUs (Intel Xeon).", "r²SCAN+U single point with band energies, 4 runs (spin-polarised): from 16 s (60 atoms, 16 k-points, bands at 1 k-point) to 38 min (300 atoms, 4 k-points, bands at 14 k-points, cell with vacuum) on 16 vCPUs, summing to 63 min.", "HSE06 single point (60 atoms, 16 k-points, spin-polarised): 74 s on 32 vCPUs (Intel Xeon).", "HSE06 single point, with its SCF unconverged, 3 runs (spin-polarised, cell with vacuum): from 28 min (120 atoms, 4 k-points) to 67 min (180 atoms, 2 k-points) on 32 vCPUs (Intel Xeon), summing to 2.6 h.", "HSE06 single point, 2 runs (180 atoms, 2 k-points, spin-polarised, cell with vacuum): 6.4 to 7.4 h each on 32 vCPUs (Intel Xeon).", "HSE06 single point, unfinished (120 atoms, 4 k-points, spin-polarised, cell with vacuum): 20 h on 32 vCPUs (Intel Xeon).", "Together these used 1299 vCPU-hours.", "These runs were for 5 cuts of its faces together."]}}